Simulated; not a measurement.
{"formula": "LaRhAs", "space_group": "I4_1md", "property": "phonon-limited electrical resistivity", "method": {"name": "Harmonic phonons and their coupling to the electrons by linear response in r²SCAN, without spin–orbit coupling, and then the Boltzmann equation, whose result our own script scales to the converged plasma energy", "program": "dft", "known_error": "In our tests it gave 0.35 to 1.6 times the measured resistivities of 37 compounds, and typically 0.85 times."}, "notes": ["The mesh of phonons stands for a supercell 12 Å wide. The electrons' smearing of 0.4 eV, with which the phonons were calculated, can hide a weak charge-density wave. For the sums over the Fermi surface, the phonons and their coupling were interpolated onto a much denser mesh.", "The resistivity that is given without an axis is the inverse of the conductivity's mean over directions, the mean free path is a mean too, and the plasma energy a root mean square.", "In our tests on 20 superconductors, λ in r²SCAN was typically 1.5 times the value inferred from experiment."], "caution": "Some of these results are doubtful; see the notes after them.", "values": {"resistivity_300K_microohm_cm": 83, "resistivity_by_axis_300K_microohm_cm": {"a": 73, "c": 110}, "resistivity_rise_300K_percent_per_K": 0.35, "resistivity_77K_microohm_cm": 17, "resistivity_of_8nm_wire_along_best_of_three_axes_300K_microohm_cm": 85, "current_weighted_mean_free_path_300K_nm": 2.9, "drude_lifetime_300K_fs": 6.4, "electronic_thermal_conductivity_by_wiedemann_franz_300K_W_per_m_K": 8.8, "plasma_energy_eV": 3.0, "plasma_energy_by_axis_eV": {"a": 3.3, "c": 2.5}, "root_mean_square_fermi_speed_1e6_m_per_s": 0.4, "states_of_both_spins_at_fermi_level_per_eV_per_atom": 0.48, "electron_phonon_coupling_lambda": 0.6, "transport_electron_phonon_coupling": 0.65, "phonon_energy_below_which_half_of_the_transport_coupling_lies_meV": 11, "phonon_energy_below_which_half_of_the_resistivity_at_77K_lies_meV": 10}, "structure": {"cell": {"a": 4.201, "c": 14.978}, "sites": [["La", "4a", 0, 0, 0], ["Rh", "4a", 0, 0, 0.4156], ["As", "4a", 0, 0, 0.5806]], "relaxed_in": "r²SCAN", "starting_structure": "a measured one from the Crystallography Open Database"}, "ground_state": {"method": "r²SCAN", "program": "dft", "energy_above_hull_meV_per_atom": 0, "magnetic_order": "none"}, "notes_on_the_results": {"notes": ["In μΩ cm, the resistivity is 1207 times the transport coupling, λ_tr, over the square of the plasma energy in eV, times 0.98 for how fully 300 K excites the phonons, and times 1.00 for the rest: the current favours the states that scatter least, and the bands change within kT of the Fermi level. The rise with temperature and the value at 77 K are by Ziman's formula, which at 77 K lay 10 to 80% above the full Boltzmann equation in our tests.", "The mean free path is so short that a real crystal's resistivity would begin to saturate, below the value given. The wire is a square one along a, the best of three directions at right angles, whose walls scatter every electron diffusely. Wires in other directions may differ: in our two tests on cubic metals, they gave up to 7% more in NiAl, and about twice as much in ReO₃.", "The mean free path isn't scaled to the converged plasma energy, and its convergence with the mesh for the Fermi surface wasn't checked. With an eighth of the points on the mesh for the Fermi surface, the resistivity comes out within 1%, and the wire's differs by under 1%. The full mesh's density of states is within 3% of the converged one. The phonons' own mesh wasn't refined. The phonons were calculated directly at none of the wavevectors that would double the primitive cell, so an instability there could be missed."]}, "run_times": {"this_property": ["r²SCAN single point, 2 runs (6 atoms): 7 s (64 k-points) and 18 s (800 k-points) on 4 vCPUs (AMD EPYC).", "r²SCAN relaxation (6 atoms, 400 k-points, 4 steps): 16 s on 4 vCPUs (AMD EPYC).", "r²SCAN DFPT electron–phonon coupling with its ground state, Boltzmann resistivity and Eliashberg equations (6 atoms, 243 k-points, 9-point q-mesh, 4,608-point fine k- and q-mesh): 25 min on 16 vCPUs (AMD EPYC).", "Together these used 6.6 vCPU-hours."]}}